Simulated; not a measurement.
{"formula": "CaMgAsCl", "space_group": "R-3m", "property": "relaxed structure and formation energy", "method": {"name": "r²SCAN+rVV10", "program": "dft", "known_error": "On layered crystals in our tests, it missed measured formation enthalpies by 0.08 eV per atom and volumes by 1.9% on average. Its competing phases and elements may have used any of our builds. Put on one zero, their energies agreed within 0.13 meV per atom in nine of ten, but about one magnetic run in fifty ended in another state."}, "notes": ["A learned potential took the relaxation's first steps, and DFT finished it. No distortion of lower symmetry was looked for, except any that an order of spins or orbitals brings, so the crystal may be unstable against one.", "The hull is built from a list of measured and predicted phases of these elements, in the same method. Most of those were relaxed by a learned potential and then loosely by DFT, which in a few left the potential's cell as it was.", "The formation energy is relative to fcc Ca, hcp Mg, grey As and Cl₂ molecules.", "Our list of phases has no other structure of this formula, so none was compared.", "The gap in r²SCAN+rVV10 is typically 20 to 30% too narrow, by our tests."], "values": {"formation_energy_eV_per_atom": -1.743, "energy_above_hull_meV_per_atom": 20, "cohesive_energy_eV_per_atom": 3.84, "band_gap_eV": 2.32, "gap_is_direct": false, "least_direct_gap_eV": 2.99, "density_g_per_cm3": 2.98, "volume_Å3_per_atom": 24.33, "magnetic_order": "none", "dimensions_of_bonding": 2, "is_polar": false, "nearest_neighbours_Å": {"Mg–As": 2.62, "Ca–Cl": 2.77}, "neighbours": {"Ca": "3 Cl at 2.77 Å and 3 As at 3.07 Å [CaCl₃As₃ octahedron, angles 84 to 102°]", "Mg": "4 As (3 at 2.62 and 1 at 2.72 Å) [MgAs₄ tetrahedron]", "As": "4 Mg (3 at 2.62 and 1 at 2.72 Å) and 3 Ca at 3.07 Å", "Cl": "3 Ca at 2.77 Å"}, "shortest_distances_of_other_pairs_Å": {"Mg–Mg": 3.12, "Ca–Mg": 3.62}, "lowest_mixture_of_other_formulas": [{"formula": "CaMg2As2", "space_group": "P-3m1", "share_of_atoms": 0.625, "formation_energy_eV_per_atom": -1.136, "structure_is_from": "the Materials Project"}, {"formula": "CaCl2", "space_group": "Pbca", "share_of_atoms": 0.375, "formation_energy_eV_per_atom": -2.808, "structure_is_by_analogy": true}], "energy_above_that_mixture_meV_per_atom": 20}, "structure": {"cell": {"a": 4.305, "c": 36.387}, "sites": [["Ca", "6c", 0, 0, 0.0985], ["Mg", "6c", 0, 0, 0.3073], ["As", "6c", 0, 0, 0.3822], ["Cl", "6c", 0, 0, 0.201]], "relaxed_in": "r²SCAN+rVV10", "before_relaxation": {"source": "a calculated one from the Alexandria database", "space_group": "R-3m", "cell": {"a": 4.328, "c": 38.727}, "sites": [["Ca", "6c", 0, 0, 0.0936], ["Mg", "6c", 0, 0, 0.3088], ["As", "6c", 0, 0, 0.3799], ["Cl", "6c", 0, 0, 0.2068]]}}, "notes_on_the_results": {"notes": ["Through its 3 As and 3 Cl, Ca shares edges with 6 Ca and 3 Mg, and corners with 6 Mg. Through its 4 As, Mg shares edges with 3 Ca and 3 Mg, and corners with 6 Ca and 6 Mg (Mg–As–Mg 110°).", "The strongest bonds, judged by their lengths, form layers, and the shortest contact between those is Cl–Cl at 3.52 Å.", "The CaCl₂ in the mixture lies 10 meV per atom below a measured form, which is in space group Pnnm (COD 1011280).", "No moments survive from a start with parallel spins.", "The band gap is indirect, from Γ to the zone-boundary point k = (0, 0.5, 1). The least direct gap lies at the zone-boundary point k = (0, 0.5, 1). Here k is in the reciprocal axes of the conventional cell."]}, "run_times": {"relaxation_and_ground_state": ["The learned potential PET-MAD, first guess at the structure, which DFT may not use (8 atoms): 11 s on 4 vCPUs (AMD EPYC).", "r²SCAN+rVV10 single point (8 atoms, 64 k-points, spin-polarised): 10 s on 4 vCPUs (Intel Xeon).", "r²SCAN+rVV10 relaxation (8 atoms, 64 k-points, 7 steps): 15 s on 4 vCPUs (Intel Xeon).", "r²SCAN+rVV10 relaxation (8 atoms, 196 k-points, 2 steps): 6 s on 16 vCPUs (Intel Xeon).", "r²SCAN+rVV10 single point with band energies, 2 runs (8 atoms, 64 k-points): 6 s (bands at 20 k-points) and 10 s (bands at 48 k-points) on 4 vCPUs (Intel Xeon).", "Together these used 5.1 vCPU-minutes."]}}